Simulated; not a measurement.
{"formula": "LiFePO4", "space_group": "Pnma", "property": "relaxed structure and ground state", "method": {"name": "revPBE+D3", "program": "dft", "in_general": "The crystal is relaxed with density functional theory in a plane-wave PAW code, using revPBE+D3, with spin. That is revPBE, a GGA functional, with the D3(BJ) correction for dispersion forces. DFT starts from a learned potential's guess (PET-MAD or PET-OMat) where that lies near the starting structure, and from the starting structure too where the guess goes far. A few collinear magnetic orders are tried wherever a moment survives, and the relaxation keeps the starting symmetry unless such an order lowers it. All this is at 0 K, for perfectly ordered crystals, without zero-point energy, spin–orbit coupling or a Hubbard U."}, "caution": "Some of these results are doubtful; see the notes after them.", "structure": {"cell": {"a": 10.352, "b": 6.006, "c": 4.69}, "sites": [["Li", "4a", 0, 0, 0], ["Fe", "4c", 0.2162, 0.25, 0.4706], ["P", "4c", 0.4066, 0.25, 0.9185], ["O", "4c", 0.0445, 0.25, 0.7143], ["O", "4c", 0.4077, 0.25, 0.2456], ["O", "8d", 0.1655, 0.5439, 0.2846]], "relaxed_in": "revPBE+D3", "starting_structure": "a measured one from the Crystallography Open Database", "before_relaxation": {"space_group": "Pnma", "cell": {"a": 10.336, "b": 6.006, "c": 4.693}, "sites": [["Li", "4a", 0, 0, 0], ["Fe", "4c", 0.2178, 0.25, 0.4749], ["P", "4c", 0.4051, 0.25, 0.9184], ["O", "4c", 0.0426, 0.25, 0.7055], ["O", "4c", 0.4029, 0.25, 0.2431], ["O", "8d", 0.1657, 0.5468, 0.285]]}}, "values": {"volume_Å3_per_atom": 10.41, "density_g_per_cm3": 3.59, "formation_energy_eV_per_atom": -1.951, "band_gap_eV": 0.6, "least_direct_gap_eV": 0.6, "magnetic_order": "antiferromagnetic", "net_spin_moment_μB_per_formula_unit": 0.0, "largest_atomic_spin_moment_μB": 3.3}, "measured": ["Measured at 293 K: a = 10.336 Å, b = 6.006 Å and c = 4.693 Å (Janssen et al., Chemistry of Materials, 2013; COD 4001845). The relaxed volume is 0.1% larger. In the measured cell, the relaxed fractional coordinates put every atom within 0.06 Å of its measured place."], "notes_on_the_results": {"notes": ["Relaxed LiFePO₄: space group Pnma, 28 atoms in the primitive cell, 10.41 Å³ per atom, 3.59 g/cm³", "Neighbours: Li has 6 O (2 at 2.06, 2 at 2.14 and 2 at 2.19 Å) [LiO₆ octahedron, angles 72 to 108°]. Fe has 6 O at 2.04 to 2.28 Å [FeO₆ octahedron, uneven bonds, angles 66 to 120°]. P has 4 O (1 at 1.53, 1 at 1.56 and 2 at 1.58 Å). O1 has 1 P at 1.56 Å, 2 Li at 2.06 Å and 1 Fe at 2.11 Å. O2 has 1 P at 1.53 Å, 2 Li at 2.14 Å and 1 Fe at 2.25 Å. O3 has 1 P at 1.58 Å, 2 Fe at 2.04 and 2.28 Å and 1 Li at 2.19 Å. The shortest Li–Li distance is 3.00 Å, Li–Fe 3.30 Å and Fe–Fe 3.87 Å.", "Formation energy: −1.951 eV per atom, from bcc Li (space group Im-3m), ferromagnetic bcc Fe (space group Im-3m), black P (space group Cmce; measured enthalpies usually start from red P or else from white P, which lies higher) and O₂ molecules.", "D3's coefficients for Fe aren't steady in this crystal. As its lengths go from 85% to 102%, their change moves D3's energy by 94 meV per atom, by the program s-dftd3. In our tests of HSE06+D3, crystals in which it moved by over 8 meV per atom typically came out 2% larger in volume than in r²SCAN+rVV10, and others 3% smaller. So this cell and its energy may be false.", "Magnetism: antiferromagnetic, with no net moment. Spins are opposed in all of the Fe–Fe pairs at 3.87 Å and in none at 4.69 Å. The spins form alternating (010) layers, 3.0 Å apart. The moments within atomic spheres, whose radii are about 0.4 of each atom's shortest bond and so grow with it, are Fe ±3.30, O1 ±0.03 μB.", "This is the lowest state found from 14 collinear starts. On the structure relaxed from parallel spins, rougher runs with fewer k-points give the states these energies in meV per Fe, by the share of Fe–Fe pairs that are opposed: this order (all at 3.87 Å, all at 5.41 Å and none at 5.57 Å), −27; all at 3.87 Å, none at 5.41 Å and all at 5.57 Å, −21; half at 3.87 Å, half at 5.41 Å and none at 5.57 Å, −19.6; half at 3.87 Å, half at 5.41 Å and half at 5.57 Å, −19.3; parallel, 0. With each relaxed and with the full k-points, this state lies 27 meV per Fe below parallel spins. The list leaves out further states, from −19.1 up.", "Band gap (revPBE+D3): 0.60 eV, direct, at the zone-boundary point k = (0, 0.5, 0.5). Here k is in the reciprocal axes of the conventional cell."], "on_the_method": {"caveats": ["D3's coefficients for Fe aren't steady in this crystal. As its lengths go from 85% to 102%, their change moves D3's energy by 94 meV per atom, by the program s-dftd3. In our tests of HSE06+D3, crystals in which it moved by over 8 meV per atom typically came out 2% larger in volume than in r²SCAN+rVV10, and others 3% smaller. So this cell and its energy may be false.", "D3's coefficients change steeply with this crystal's size, which may have given it a false cell, energy, modulus or magnetic order."]}}, "run_times": {"this_calculation": ["The learned potential PET-OMat, first guess at the structure, which DFT may not use (28 atoms): 9 s on 4 vCPUs (Intel Xeon).", "revPBE+D3 single point, 10 runs (28 atoms): from 7 s (48 k-points, light settings) to 40 s (48 k-points, spin-polarised, light settings) on 4 vCPUs, summing to 4.0 min.", "revPBE+D3 single point, 11 runs (spin-polarised): from 10 s (56 atoms, 24 k-points, light settings) to 34 s (28 atoms, 120 k-points) on 16 vCPUs, summing to 3.1 min.", "revPBE+D3 relaxation, 2 runs (28 atoms, 90 k-points, spin-polarised): 2.9 min (14 steps) and 7.6 min (22 steps) on 16 vCPUs.", "revPBE+D3 single point with band energies, 3 runs (28 atoms, 120 k-points, spin-polarised): from 29 s (bands at 7 k-points) to 55 s (bands at 110 k-points) on 16 vCPUs (AMD EPYC), summing to 2.1 min.", "s-dftd3, D3 dispersion energies at several volumes (28 atoms): 1 s on 4 vCPUs (AMD EPYC).", "Together these used 4.5 vCPU-hours."]}}